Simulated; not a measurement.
{"formula": "CuHg(SeO3)2", "space_group": "P2_1/c", "property": "the gap and the moments in a hybrid functional", "method": {"name": "a hybrid functional, starting from the crystal as relaxed in r²SCAN", "program": "dft", "settings": {"hybrid": "B3LYP"}, "run_in": "B3LYP", "as_run": ["The DFT code calculated the crystal as relaxed in r²SCAN, with no atom moved and in its magnetic order, in B3LYP, which has 20% exact exchange at every range, with parameters fitted to molecules."], "in_general": "Bands and any moments are made self-consistent in the hybrid from the ground state's magnetic order, with atoms held and without spin–orbit coupling. The less a crystal screens, the more exact exchange it needs. In our tests against 125 nonmagnetic solids' measured gaps, HSE06 was mostly nearer where PBE0 gave under 5 eV, which averaged 0.5 too wide. PBE0 was nearer above. Beyond 6.5 eV both fell short. The DFT code gives the levels and the moments, and our own scripts find the band edges among them."}, "notes": ["The DFT code calculated the crystal as relaxed in r²SCAN, with no atom moved and in its magnetic order, in B3LYP, which has 20% exact exchange at every range, with parameters fitted to molecules."], "values": {"band_gap_by_B3LYP_in_eV": 3.88}, "structure": {"cell": {"a": 7.568, "b": 10.494, "c": 7.494, "beta": 94.72}, "sites": [["Cu", "4e", 0.1837, 0.0845, 0.4796], ["Hg", "4e", 0.2402, 0.0576, 0.0111], ["Se", "4e", 0.0673, 0.7188, 0.7452], ["Se", "4e", 0.4487, 0.6051, 0.1876], ["O", "4e", 0.0376, 0.6215, 0.922], ["O", "4e", 0.0458, 0.6132, 0.5692], ["O", "4e", 0.1356, 0.2087, 0.285], ["O", "4e", 0.2895, 0.0111, 0.7033], ["O", "4e", 0.367, 0.014, 0.3427], ["O", "4e", 0.4916, 0.6358, 0.4102]], "relaxed_in": "r²SCAN", "starting_structure": "a measured one from the Crystallography Open Database"}, "notes_on_the_results": {"notes": ["Band gap (B3LYP): 3.88 eV, direct. That is in the zone of the magnetic cell, which is twice as large as the crystal's primitive cell and folds its bands. r²SCAN's own gap is 1.72 eV, and direct.", "Moments in B3LYP: Cu 0.72 (0.68 before) μB, with a net moment of 0.00 μB per formula unit."]}, "run_times": {"this_calculation": ["B3LYP single point with band energies (80 atoms, 4 k-points, bands at 2 k-points, spin-polarised): 3.0 min on 32 vCPUs (AMD EPYC)."]}}